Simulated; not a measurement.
{"formula": "Pd9PtZn2", "space_group": "P4/mmm", "property": "electric field gradients and quadrupole couplings", "method": {"name": "r²SCAN", "program": "our DFT code", "known_error": "These runs use's own PAW data, which differ from the ground state's."}, "notes": ["The gradients are for atoms at rest. Vzz is the tensor's principal value of largest size. A coupling is the size of eQVzz/h, for the isotope's tabulated quadrupole moment Q (Stone, IAEA, INDC(NDS)-0833, 2021). A site's number counts its element's sites in the structure's order.", "Spin–orbit coupling is left out, which can move the gradients at and beside Pt. In our tests it moved some heavy elements' by next to nothing, and Bi's in Bi₂Se₃ by over half.", "We haven't compared a gradient at Pt with measurement, so the known error doesn't cover it."], "caution": "Some of these results are doubtful; see the notes after them.", "values": {"sites": {"Pd1": {"Vzz_1e21_V_per_m2": -2.15, "asymmetry": 0.0, "isotope": "105Pd", "quadrupole_coupling_size_MHz": 34.4, "highest_NQR_line_MHz": 10.3}, "Pd2": {"Vzz_1e21_V_per_m2": -1.03, "asymmetry": 0.16, "isotope": "105Pd", "quadrupole_coupling_size_MHz": 16.5, "highest_NQR_line_MHz": 4.92}, "Pd3": {"Vzz_1e21_V_per_m2": -1.08, "asymmetry": 0.0, "isotope": "105Pd", "quadrupole_coupling_size_MHz": 17.2, "highest_NQR_line_MHz": 5.17}, "Pd4": {"Vzz_1e21_V_per_m2": null}, "Pt": {"Vzz_1e21_V_per_m2": -6.89, "asymmetry": 0.0, "Vzz_axis": "along c"}, "Zn": {"Vzz_1e21_V_per_m2": -0.08, "asymmetry": 0.0, "isotope": "67Zn", "quadrupole_coupling_size_MHz": 0.233, "highest_NQR_line_MHz": 0.07}}}, "structure": {"cell": {"a": 3.871, "c": 11.738}, "sites": [["Pd", "1a", 0, 0, 0], ["Pd", "2e", 0, 0.5, 0.5], ["Pd", "2g", 0, 0, 0.3354], ["Pd", "4i", 0, 0.5, 0.1714], ["Pt", "1c", 0.5, 0.5, 0], ["Zn", "2h", 0.5, 0.5, 0.3355]], "relaxed_in": "r²SCAN", "starting_structure": "a calculated one from the Alexandria database"}, "ground_state": {"method": "r²SCAN", "program": "our DFT code", "energy_above_hull_meV_per_atom": 23, "magnetic_order": "none"}, "notes_on_the_results": {"notes": ["In 10²¹ V/m², Vzz comes out as +0.38 (asymmetry 0.54) at Pd4. That isn't given as a value, since it changes much with the k-points.", "By Löwdin's projections in our DFT code, Pt's d orbitals hold 9.04 electrons, and dxy + dx²−y² − (dxz + dyz)/2 − dz² is −0.09, with z along the axis of Vzz. These counts move charge from anions to cations, so they compare only between sites with like neighbours, and to about 0.03 electron. A positive imbalance makes Vzz more positive, but uneven p orbitals, which aren't counted, often outweigh it.", "The gradient at Pd1, Pd2, Pd3 and Pt is what is left of large parts that cancel. In our repeats of gradients over 0.3 × 10²¹ V/m² that passed our other checks, our DFT code's and VASP's sizes differed by over a quarter at 3 of 36 sites of Pd.", "At Pd1, Pd2, Pd3 and Zn, a coarser mesh of k-points may change the gradient by up to a quarter, or by 0.04 × 10²¹ V/m² where it is small."]}, "run_times": {"this_property": ["Our DFT code, r²SCAN single point with electric field gradients (12 atoms, 1,152 k-points): 84 s on 4 vCPUs (Intel Xeon).", "Our DFT code, r²SCAN single point with electric field gradients on a coarser k-mesh as a check (12 atoms, 486 k-points): 50 s on 4 vCPUs (Intel Xeon).", "Our DFT code, r²SCAN single point (12 atoms, 486 k-points): 31 s on 4 vCPUs (AMD EPYC).", "Together these used 11 vCPU-minutes."]}}